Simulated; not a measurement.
{"formula": "NaB(OH)4", "space_group": "P2_1/c", "property": "one free layer's structure and bands, and the energy to peel it off the crystal", "method": {"name": "r²SCAN+rVV10, with HSE06 for the gap that is marked so", "program": "dft", "known_error": "In our tests its exfoliation energies lay within the wide scatter of measurements for three crystals and 35% under the one measurement for a fourth, the gaps of 11 monolayers were on average a fifth narrower than tunnelling spectra give on a substrate (which itself narrows them), and the ionisation energies of three dichalcogenides were within 0.15 eV of the usual values on a substrate, so that with the narrow gaps their affinities came out 0.4 to 0.6 eV too large, while wide-gap BN's ionisation energy was 1.5 eV too small. Those tests were all without HSE06."}, "notes": ["The layers touch through hydrogen atoms and may be held by hydrogen bonds, which hold none of the crystals in our tests.", "The layer's values leave out spin–orbit coupling.", "The shortest contact between the crystal's layers is H–O.", "The layer was relaxed with about 14 Å of vacuum between its images, keeping its symmetry, and wasn't tested for distortions or unstable vibrations. Its cell is converged to about 0.3% by its stress, with any steps made between relaxations in fixed cells.", "The space group and the ground state are the bulk crystal's, as are the sizes of the errors in the later notes, though their warnings about the method hold for the layer too.", "The remaining notes are on the crystal's structure and ground state.", "The gap in r²SCAN+rVV10 is typically 20 to 30% too narrow, by our tests."], "caution": "Some of these results are doubtful; see the notes after them.", "structure": {"free_layer": {"layer_group_in_its_standard_setting": "p-1", "cell": {"a": 5.792, "b": 6.04, "gamma": 111.58}, "columns": ["element", "x", "y", "height_Å"], "atoms": [["Na", 0.7382, 0.7479, -0.14], ["Na", 0.2617, 0.2521, 0.14], ["H", 0.7991, 0.4953, -2.583], ["H", 0.9434, 0.1324, -1.927], ["H", 0.427, 0.9837, -1.371], ["H", 0.1582, 0.6205, -0.954], ["H", 0.8418, 0.3795, 0.954], ["H", 0.573, 0.0163, 1.371], ["H", 0.0566, 0.8676, 1.927], ["H", 0.2009, 0.5047, 2.583], ["B", 0.7222, 0.2747, -0.975], ["B", 0.2778, 0.7252, 0.975], ["O", 0.8429, 0.509, -1.653], ["O", 0.4827, 0.152, -1.593], ["O", 0.8866, 0.1348, -1.025], ["O", 0.3128, 0.6769, -0.444], ["O", 0.6872, 0.3231, 0.444], ["O", 0.1134, 0.8652, 1.025], ["O", 0.5173, 0.848, 1.593], ["O", 0.1571, 0.491, 1.653]], "relaxed_in": "r²SCAN+rVV10"}, "bulk_crystal": {"cell": {"a": 6.071, "b": 10.297, "c": 5.808, "beta": 112.44}, "sites": [["Na", "4e", 0.2438, 0.0205, 0.2521], ["H", "4e", -0.0255, 0.621, 0.9204], ["H", "4e", 0.1349, 0.6903, 0.4295], ["H", "4e", 0.3872, 0.0919, 0.8506], ["H", "4e", 0.489, 0.7521, 0.3599], ["B", "4e", 0.2763, 0.5918, 0.2244], ["O", "4e", 0.1422, 0.5983, 0.3858], ["O", "4e", 0.1421, 0.6458, 0.9747], ["O", "4e", 0.3323, 0.0457, 0.6909], ["O", "4e", 0.4917, 0.161, 0.1657]], "relaxed_in": "r²SCAN+rVV10", "starting_structure": "a measured one from the Crystallography Open Database"}}, "values": {"exfoliation_energy_meV_per_Å2": 35.3, "exfoliation_energy_meV_per_atom": 58, "layer_band_gap_eV": 5.54, "layer_gap_is_direct": true, "layer_valence_top_at": "Γ", "layer_conduction_bottom_at": "Γ", "layer_band_gap_hse06_eV": 6.39, "layer_ionisation_energy_eV": 6.34, "layer_electron_affinity_eV": 0.8, "layer_magnetic_order": "none", "layer_thickness_between_outermost_nuclei_Å": 5.17, "layer_strain_when_freed_percent": {"least": -0.9, "greatest": 0.7}, "layer_spacing_in_the_crystal_Å": 5.15, "shortest_contact_between_layers_Å": 1.71}, "ground_state": {"method": "r²SCAN+rVV10", "program": "dft", "energy_above_hull_meV_per_atom": 0, "magnetic_order": "none"}, "notes_on_the_results": {"notes": ["Where the edges lie is less sure than the gap, since other valleys may come close.", "In HSE06, by the DFT code, at the same positions and without spin–orbit coupling, the layer's gap is 6.39 eV, direct or nearly so. The crystal's gap in HSE06 is 7.15 eV.", "The lowest empty level lies so near the vacuum's that it may be a diffuse state, which spreads out from the layer's faces. Its depth, and so the gap and the affinity, can depend much on the functional."]}, "run_times": {"this_property": ["r²SCAN+rVV10 single point, 10 runs: from 6 s to 31 s (both of those: 40 atoms, 48 k-points) on 16 vCPUs, summing to 2.2 min.", "r²SCAN+rVV10 relaxation in a fixed cell, 7 runs: from 8 s (20 atoms, 16 k-points, cell with vacuum, 6 steps) to 27 s (40 atoms, 48 k-points, 9 steps) on 16 vCPUs (AMD EPYC), summing to 98 s.", "r²SCAN+rVV10 single point with band energies, 2 runs (20 atoms, 16 k-points, cell with vacuum): 9 s (bands at 16 k-points) and 13 s (bands at 74 k-points) on 16 vCPUs (AMD EPYC).", "HSE06 single point (20 atoms, 12 k-points, cell with vacuum): 12 s on 32 vCPUs (AMD EPYC).", "HSE06 single point (40 atoms, 18 k-points): 16 s on 16 vCPUs (AMD EPYC).", "Together these used 78 vCPU-minutes."]}}